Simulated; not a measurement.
{"formula": "Sc3ZnC", "space_group": "Imma", "property": "orbital make-up of the electronic states", "method": {"name": "r²SCAN, with Löwdin's projections of the states", "program": "our DFT code", "known_error": "In our tests on 61 crystals, our DFT code and VASP agreed within 0.05 eV on a centre and 1 point on a share nine times in ten, but another choice of orbitals often changes a share by 10 to 60% of itself, and typically moves a centre by 0.1 eV, or by 0.3 for an early metal's d and 0.7 for a metal's p."}, "notes": ["Our DFT code projects the states on free atoms' orbitals, made orthogonal by Löwdin's method, and our own script averages over energy, so counts and shares are approximate.", "A shell's centre is the mean energy of the middle 80% of its filled states, over all its element's atoms, and its marks are the means around their 10% and 90% points. Its count includes its share of the bonds, so a formally empty shell has one too.", "In our tests against measurement (in arXiv:1505.05245 and arXiv:2007.11150), r²SCAN put the d states of Zn and Cd 1.6 to 3.2 eV too high.", "Energies are from the Fermi level, and states are counted down to −17 eV. A shell may have gaps between its marks, so its centre is a mean and needn't be a level. Weight in a distant band can pull a mark far out, and the centre too.", "Densities of states are of both spins, and are converged to about 5%, except beside narrow peaks and in dips. Those at the Fermi level are averaged over about 0.1 eV, so beside a steep edge they take in its tail.", "The rest of the states lies in shells that aren't named, such as most elements' outer s, or in no orbital, as between the atoms. Most metals' empty p shells aren't projected on, so their neighbours' counts and shares take in part of that weight.", "The d shell of Sc is wide enough to take in part of the neighbours' states, so its weight in the filled states and at the Fermi level can be too high."], "values": {"filled_shells": {"Sc 3d": {"electrons_per_atom": 1.9, "centre_eV": -1.54, "lower_mark_eV": null, "upper_mark_eV": -0.2}, "Zn 3d": {"electrons_per_atom": 9.9, "centre_eV": -6.78, "lower_mark_eV": -6.8, "upper_mark_eV": -6.7}, "C 2p": {"electrons_per_atom": 3.6, "centre_eV": -2.28, "lower_mark_eV": -3.5, "upper_mark_eV": -1.1}}, "states_at_the_fermi_level_per_eV_per_atom": 0.85, "mean_states_per_eV_per_atom_in_ranges_from_the_fermi_level": {"−1.5 to 0 eV": 0.71, "−0.3 to 0 eV": 0.82, "0 to 0.3 eV": 0.6, "0 to 1.5 eV": 0.57}, "shares_at_the_fermi_level_percent": {"Sc 3d": 78, "C 2p": 3, "the rest": 18}, "states_at_the_fermi_level_per_eV_per_atom_of_its_element": {"Sc 3d": 1.1, "Zn 3d": 0.014, "C 2p": 0.14}}, "structure": {"cell": {"a": 6.383, "b": 8.871, "c": 6.32}, "sites": [["Sc", "4e", 0, 0.25, 0.0655], ["Sc", "8g", 0.25, 0.5327, 0.25], ["Zn", "4e", 0, 0.25, 0.5065], ["C", "4a", 0, 0, 0]], "relaxed_in": "r²SCAN", "starting_structure": "a calculated one from the Open Quantum Materials Database"}, "ground_state": {"method": "r²SCAN", "program": "our DFT code", "energy_above_hull_meV_per_atom": 0, "magnetic_order": "none"}, "notes_on_the_results": {"notes": ["Part of Sc 3d lies far down, among the s bands, which pull its lower mark down to −5.3 eV, so that isn't given as a value.", "Within 1.5 eV of the Fermi level the density of states, per eV and atom and averaged over about 0.1 eV, is highest (1.21) at +1.45 eV. Within 1.5 eV of the Fermi level it is lowest (0.093) at +0.45 eV."]}, "run_times": {"this_property": ["Our DFT code, r²SCAN single point with density of states (10 atoms, 8×8×8 k-mesh, 15×15×15 k-mesh for the density of states): 31 s on 16 vCPUs (AMD EPYC)."]}}